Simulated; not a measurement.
{"formula": "Y2NiCoO6", "space_group": "P2_1/c", "property": "electric field gradients and quadrupole couplings", "method": {"name": "r²SCAN+U (U = 2.4 eV on Ni and 2.3 eV on Co)", "program": "our DFT code", "known_error": "In our tests on 74 crystals, none a known magnet or with a U, 83 quadrupole couplings lay typically 10% from the measured ones, but small ones can be far off, and in four salts with nearly degenerate d orbitals Fe's Mössbauer splittings were mostly 1.6 to 3 times too large."}, "notes": ["The gradients are for atoms at rest. Vzz is the tensor's principal value of largest size. A coupling is the size of eQVzz/h, for the isotope's tabulated quadrupole moment Q (Stone, IAEA, INDC(NDS)-0833, 2021). A site's number counts its element's sites in the structure's order.", "The gradient at Ni is less sure than the known error says. In our repeats of gradients over 0.3 × 10²¹ V/m² that passed our other checks, our DFT code's and VASP's sizes differed by over a quarter at 17 of 48 sites of Ni and 12 of 44 of Ir, against 4% of all others.", "The gradients are those of the magnetic state, whose order, uneven filling of the orbitals or slight distortion can give a site a gradient or an asymmetry that the structure's symmetry forbids. Where it makes a site's atoms differ, the largest is given. An NQR line leaves out the hyperfine field of that order, which would split it.", "The remaining notes are on the crystal's structure and ground state.", "In our tests on oxides, the gap in r²SCAN with a U missed measured ones by 0.5 eV on average, and was about as often too wide as too narrow.", "r²SCAN+U can choose the wrong magnetic order, or give one to a crystal that really has none."], "caution": "Some of these results are doubtful; see the notes after them.", "values": {"sites": {"Y": {"Vzz_1e21_V_per_m2": -6.55, "asymmetry": 0.15}, "Ni": {"Vzz_1e21_V_per_m2": 1.75, "asymmetry": 1.0, "isotope": "61Ni", "quadrupole_coupling_size_MHz": 6.86, "highest_NQR_line_MHz": 3.96}, "Co": {"Vzz_1e21_V_per_m2": 12.6, "asymmetry": 0.67, "Vzz_axis": "at 52° to its shortest bond (to O)", "isotope": "59Co", "quadrupole_coupling_size_MHz": 128, "highest_NQR_line_MHz": 26.1}, "O1": {"Vzz_1e21_V_per_m2": 9.95, "asymmetry": 0.23, "isotope": "17O", "quadrupole_coupling_size_MHz": 6.16, "highest_NQR_line_MHz": 1.83}, "O2": {"Vzz_1e21_V_per_m2": 10.3, "asymmetry": 0.17, "isotope": "17O", "quadrupole_coupling_size_MHz": 6.36, "highest_NQR_line_MHz": 1.9}, "O3": {"Vzz_1e21_V_per_m2": 9.79, "asymmetry": 0.1, "isotope": "17O", "quadrupole_coupling_size_MHz": 6.06, "highest_NQR_line_MHz": 1.81}}}, "structure": {"cell": {"a": 5.192, "b": 5.53, "c": 9.048, "beta": 124.8}, "sites": [["Y", "4e", 0.23, 0.0719, 0.7493], ["Ni", "2a", 0, 0, 0], ["Co", "2d", 0.5, 0, 0.5], ["O", "4e", 0.1529, 0.1886, 0.4501], ["O", "4e", 0.2617, 0.7064, 0.4465], ["O", "4e", 0.3597, 0.0315, 0.2582]], "relaxed_in": "r²SCAN+U (U = 2.4 eV on Ni and 2.3 eV on Co)", "starting_structure": "a calculated one from the Alexandria database"}, "ground_state": {"method": "r²SCAN+U", "program": "our DFT code", "energy_above_hull_meV_per_atom": 0, "magnetic_order": "ferromagnetic"}, "notes_on_the_results": {"notes": ["By Löwdin's projections, Co's d orbitals hold 7.08 electrons, and dxy + dx²−y² − (dxz + dyz)/2 − dz² is +0.44, with z along the axis of Vzz. These counts move charge from anions to cations, so they compare only between sites with like neighbours, and to about 0.03 electron. A positive imbalance makes Vzz more positive, but uneven p orbitals, which aren't counted, often outweigh it.", "Where the asymmetry is near 1, Vzz's sign and axis say little.", "The remaining notes are on the crystal's structure and ground state.", "Learned potentials relaxed some other structures of this formula and put them higher, and DFT didn't calculate them, so one may still be lower.", "The electrons with a U may settle in several states, and this is the lowest that a search found in this cell."]}, "run_times": {"this_property": ["Our DFT code, r²SCAN+U single point with electric field gradients (20 atoms, 192 k-points, spin-polarised): 61 s on 16 vCPUs (AMD EPYC).", "Our DFT code, r²SCAN+U single point (20 atoms, 192 k-points, spin-polarised): 80 s on 16 vCPUs (AMD EPYC).", "Together these used 38 vCPU-minutes."]}}